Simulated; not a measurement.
{"formula": "Ba5Se4S", "space_group": "Immm", "property": "point defect", "of": {"defect": "Se on S's site"}, "method": {"name": "r²SCAN+rVV10 supercell at one k-point, searched from several starting structures in PBEsol, corrected for its size, and set against HSE06's band edges", "program": "VASP 6.6.1, with our DFT code for the band edges and the permittivity, and pydefect 0.10.1 for the correction"}, "notes": ["Charges from +2 to −2 were calculated, in a supercell of 50 atoms whose images lie 11.4 Å apart. There, at one mean-value k-point, away from Γ, VASP relaxed 17 defect structures with PBEsol, and then, with r²SCAN+rVV10, the best at each charge that the defect held. A relaxation stops, often at its first step in the second functional, once it is predicted to gain under 4 meV more in the first or 8 meV in the second, and that gain is counted. One that runs out of steps may have up to 50 meV left. The size correction (after Kumagai and Oba) uses a static permittivity of 12.1 to 12.5 by axis.", "An electron that might trap itself beside it wasn't sought. Only the nearest neighbours are listed, so longer bonds may be left out. HSE06 often makes so wide a gap too narrow, by a few tenths of an eV or, in the widest, by over 2 eV, so levels may lie further from one edge or both than is given, and one just inside the true gap may be missed. The edges' error also passes into the formation energies of charged states, and of those with a shallow or localised carrier.", "The remaining notes are on the crystal's structure and ground state.", "The gap in r²SCAN+rVV10 is typically 20 to 30% too narrow, by our tests."], "caution": "Some of these results are doubtful; see the notes after them.", "structure": {"cell": {"a": 4.64, "b": 6.57, "c": 23.216}, "sites": [["Ba", "2a", 0, 0, 0], ["Ba", "4i", 0, 0, 0.2007], ["Ba", "4i", 0, 0, 0.4036], ["Se", "4j", 0.5, 0, 0.0996], ["Se", "4j", 0.5, 0, 0.3016], ["S", "2d", 0.5, 0, 0.5]], "relaxed_in": "r²SCAN+rVV10", "starting_structure": "a calculated one from the Alexandria database"}, "values": {"host_band_gap_eV": 2.84, "stable_charges": [0], "transition_levels": [], "formation_energy_with_fermi_level_at_valence_band_top_eV": {"0": -0.16}, "formation_energy_with_fermi_level_in_mid_gap_eV": -0.16, "growth_for_these_energies": {"favours_the_defect": "most", "chemical_potentials_from_elements_at_0_K_eV": {"Se": -4.79, "S": -4.9}, "in_equilibrium_with": ["solid BaS from the Materials Project", "solid BaSe from the Materials Project"]}}, "ground_state": {"method": "r²SCAN+rVV10", "program": "our DFT code", "energy_above_hull_meV_per_atom": 4, "magnetic_order": "none"}, "notes_on_the_results": {"notes": ["Its formation energy is below zero at every Fermi level, so either the crystal takes up this defect in bulk, or a competing phase that would limit it isn't listed.", "Aligned by the mean electrostatic potential, HSE06's valence-band top lies 0.33 eV below r²SCAN+rVV10's, and its conduction-band bottom 0.27 eV above r²SCAN+rVV10's, whose gap is 2.24 eV with the supercell's settings. Unless it is said below, a deep level stays put while those edges move, so its depth changes by that edge's shift.", "The defect is neutral at every Fermi level, with no level in the gap.", "At a charge of 0, it has 6 Ba at 3.28 to 3.34 Å, where S had 6 Ba at 3.22 to 3.28 Å.", "These energies put the crystal 4 meV per atom above its competing phases of other formulas, which is within the functional's error, so it is taken as level with them, which narrows the chemical potentials' range or fixes them.", "With the Fermi level at the valence-band top, the formation energy is 0.94 eV at a charge of +2. By these runs that charge is never stable, and in a larger cell the defect may not keep it."], "on_the_method": {"known_error": "This sort of defect wasn't checked systematically, but donors' levels deeper than 0.1 eV were 0.4 eV from measured ones on average, and anion vacancies' 0.6 eV; formation energies were 0.5 eV off for Schottky and Frenkel pairs, nearly all in halides, and a like calculation of neutral oxygen vacancies was 0.8 eV off."}}, "run_times": {"this_property": ["Our DFT code, r²SCAN single point, 2 runs (10 atoms): 9 s (25 k-points) and 16 s (120 k-points) on 4 vCPUs (AMD EPYC).", "Our DFT code, r²SCAN single point with band energies, 2 runs (10 atoms, 25 k-points): 10 s (bands at 13 k-points) and 20 s (bands at 59 k-points) on 4 vCPUs (AMD EPYC).", "Our DFT code, HSE06 single point with band energies (10 atoms, 25 k-points, bands at 4 k-points): 1.9 min on 16 vCPUs (Intel Xeon).", "Our DFT code, r²SCAN single point with band energies (10 atoms, 64 k-points, bands at 4 k-points): 31 s on 4 vCPUs (Intel Xeon).", "Our DFT code, r²SCAN DFPT Γ-point phonons, permittivity and Born charges with their ground state (10 atoms, 40 k-points, further k-points of its own for the field's response): 61 s on 16 vCPUs (Intel Xeon).", "pydefect, finite-size charge corrections, 20 runs: 2 to 4 s each on 4 vCPUs, summing to 50 s.", "Its runs, timed or not, include those on the perfect crystal, and any on an element, but not those behind its hull of competing phases."]}}